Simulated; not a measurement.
{"formula": "Ta4Mo3", "space_group": "I4/mmm", "property": "optical response and colour of a metal", "method": {"name": "r²SCAN", "program": "dft", "known_error": "In our tests on 21 metals, its reflectance near 633 nm missed the measured one by 4 percentage points in the median, but by 19 to 28 in copper, TiN and AuAl₂, and in an earlier test by 38 in VN."}, "notes": ["The spectrum is that of independent particles, without local fields or spin–orbit coupling. The free electrons' damping isn't calculated, but taken as 0.1 eV. The transitions between bands are smeared by 0.1 eV, and their lifetimes, which would smooth peaks and dips, are left out.", "A reflectance is a flat surface's at normal incidence, and the colour is that of its mirror reflection in daylight. They and ε are means over polarisations. The film is free-standing and has that mean ε, and the sunlight is AM1.5G. The sphere is far smaller than the wavelength, and a value for a range is a mean over photon energy.", "The lowest plasmon is taken as the first energy at which ε₁ rises through zero with an ε₂ under 2, or under 5 if that zero is sharp. The strongest peak of energy loss can lie far higher. Over 8 eV ε₁ often grazes zero, so the plasmon can be many eV wide, and another zero could have counted. Its energy hasn't been tested against measurement."], "structure": {"cell": {"a": 3.227, "c": 22.613}, "sites": [["Ta", "4e", 0, 0, 0.289], ["Ta", "4e", 0, 0, 0.4293], ["Mo", "2a", 0, 0, 0], ["Mo", "4e", 0, 0, 0.1424]], "relaxed_in": "r²SCAN", "starting_structure": "a calculated one from the Alexandria database"}, "values": {"unscreened_plasma_energy_of_free_electrons_eV": 7.16, "least_unscreened_plasma_energy_over_polarisations_eV": 6.39, "polarisation_of_plasmon_and_onset": "across c", "lowest_plasmon_eV": 14.71, "interband_onset_eV": null, "reflectance_percent": {"450 nm": 52, "550 nm": 55, "633 nm": 54, "650 nm": 54}, "permittivity_at_633_nm": {"ε1": 1.8, "ε2": 23}, "interband_ε2": {"0.5 eV": 68, "0.75 eV": 39, "1 eV": 23, "1.25 eV": 16, "1.5 eV": 15, "2 eV": 22, "3 eV": 20, "5 eV": 18}, "colour_CIELAB": {"L*": 79, "a*": 0, "b*": 2, "C*": 2}, "sunlight_absorbed_by_an_opaque_piece_percent": 35, "daylight_through_a_10_nm_film_percent": 20, "width_of_hyperbolic_range_eV": 0.0, "absorption_of_a_small_sphere_in_water_um2_per_um3": {"400 to 700 nm": 12, "700 to 1350 nm": 5.4}, "mean_interband_ε2_from_800_to_2500_nm": 29}, "ground_state": {"method": "r²SCAN", "program": "dft", "energy_above_hull_meV_per_atom": 3, "magnetic_order": "none"}, "notes_on_the_results": {"notes": ["The free electrons' plasma energy is 7.16 eV (7.5 across c and 6.4 along c). The plasmon is given for light polarised across c, where the crystal conducts best. That polarisation's ε₁ first rises through zero at 1.71 eV, but with an ε₂ of 20 that is too damped to count as a plasmon. The lowest zero that is sharp, or has little loss, is the plasmon at 14.71 eV.", "Up to 8 eV, the mean ε₂ of the transitions between bands has a local peak of 23 at 2.1 eV. For light polarised across c, the ε₂ of the transitions between bands is already over 1 at 0.3 eV, the lowest energy that is looked at, so no onset is given. A clear window, in which it stays under 1 just above the plasmon, is looked for only where the plasmon lies under 5 eV.", "At 633 nm, depending on the polarisation, it reflects 55% across c and 53% along c, a contrast of 3 points by the unrounded values.", "The absorption of a small sphere of it in water has no strong, clear peak between 0.5 and 5 eV, but rises to 29 μm² per μm³ by 5 eV. The sphere's plasmon needs ε₁ near −3.5 and a small ε₂.", "From 3.15 eV to 3.40 eV, ε₁ is negative for one polarisation and positive for another, and that is the widest of several such stretches. But to count as hyperbolic it has to be larger in size than ε₂ in both, and no such range is 0.05 eV wide. Within that stretch it comes nearest at 3.28 eV, where ε is 1.5 + 18i across c and −0.63 + 19i along c."]}, "run_times": {"this_property": ["r²SCAN single point with independent-particle optics (7 atoms, 484 k-points, 71 empty bands): 16 min on 4 vCPUs (AMD EPYC)."]}}